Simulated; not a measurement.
{"formula": "Ge2SeS", "space_group": "Pmc2_1", "property": "effective masses", "method": {"name": "r²SCAN+rVV10 without spin–orbit coupling or phonons, as the bare bands' conductivity masses, averaged over each edge's carriers at 300 K", "program": "The DFT code and BoltzTraP2 26.3.1", "known_error": "In our tests against HSE06 with spin–orbit coupling, r²SCAN's mean masses were 8% off for the electrons of 12 semiconductors and 13% off for the holes of nine, which were mostly too light."}, "notes": ["The layers lie in the ab plane.", "A carrier's mass is the harmonic mean over directions.", "The distance to the next band is the least at one k-point, among the states within 0.1 eV of the edge.", "Coordinates of k are in the reciprocal axes of the conventional cell.", "The remaining notes are on the crystal's structure and ground state.", "The gap in r²SCAN+rVV10 is typically 20 to 30% too narrow, by our tests."], "caution": "Some of these results are doubtful; see the notes after them.", "structure": {"cell": {"a": 3.703, "b": 4.499, "c": 10.748}, "sites": [["Ge", "2a", 0, 0.1086, 0], ["Ge", "2b", 0.5, 0.3558, 0.2485], ["Se", "2a", 0, 0.2617, 0.7685], ["S", "2b", 0.5, 0.2392, 0.4682]], "relaxed_in": "r²SCAN+rVV10", "starting_structure": "a calculated one from the Materials Project"}, "values": {"electron_mass_mₑ": 0.34, "electron_masses_by_direction_mₑ": {"along c": 0.15, "along b": 0.74, "along a": 1.0}, "electron_mass_within_layers_mₑ": 0.85, "electron_density_of_states_mass_mₑ": 0.96, "effective_density_of_conduction_states_at_300_K_per_cm3": 2.3e+19, "conduction_bottom_at": "Γ", "distance_to_the_next_conduction_band_eV": 0.07, "hole_mass_mₑ": 1.0, "hole_masses_by_direction_mₑ": {"along c": 0.77, "along a": 1.2, "along b": 1.2}, "hole_mass_within_layers_mₑ": 1.2, "hole_density_of_states_mass_mₑ": 1.8, "effective_density_of_valence_states_at_300_K_per_cm3": 5.9e+19, "valence_top_at": "Γ", "distance_to_the_next_valence_band_eV": 0.26}, "ground_state": {"method": "r²SCAN+rVV10", "program": "dft", "energy_above_hull_meV_per_atom": 31, "magnetic_order": "none"}, "notes_on_the_results": {"notes": ["HSE06 puts the valence top at zone-boundary point k = (0, 0.5, 0), so the holes' masses may differ from these."]}, "run_times": {"this_property": ["r²SCAN+rVV10 single point with band energies (8 atoms, 60 k-points, bands at 64 k-points): 12 s on 4 vCPUs (AMD EPYC).", "r²SCAN+rVV10 single point with band energies, 5 runs (8 atoms, 60 k-points): from 10 s (bands at 256 k-points) to 18 s (bands at 320 k-points) on 16 vCPUs, summing to 68 s.", "BoltzTraP2, band interpolation and Boltzmann transport (8 atoms, 5 bands, 823 irreducible k-points): 30 s on 4 vCPUs (AMD EPYC).", "Together these used 21 vCPU-minutes."]}}